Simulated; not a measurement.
{"formula": "CoHfF6", "space_group": "C2/m", "property": "magnetic ground state among collinear orders", "method": {"name": "r²SCAN+U+rVV10 (U = 2.3 eV on Co)", "program": "dft", "known_error": "On oxides and halides with a U in our tests, it told rightly whether a magnet has a net moment or is an antiferromagnet in 158 of 184, missed measured ordered moments by 0.3 μB on average, and gave an order to 10 of 11 that really have none. Its competing phases and elements may have used any of our builds. Put on one zero, their energies agreed within 0.13 meV per atom in nine of ten, but about one magnetic run in fifty ended in another state."}, "notes": ["The moments are spins alone, and a site's is that within a sphere whose radius is about 0.4 of its atom's shortest bond.", "The values with spin–orbit coupling rest on a further run, with no atom moved and the spins started along c. All the others leave it out.", "In our tests on five chlorides and bromides, the gap in r²SCAN with a U was up to 1.5 eV too narrow. We have tested no fluoride, whose gap may be several eV too narrow."], "caution": "Some of these results are doubtful; see the notes after them.", "values": {"magnetic_order": "antiferromagnetic", "kind_of_order_is_decided_in_this_method": true, "net_moment_μB_per_formula_unit": 0.0, "site_moments_μB": {"Co": [2.64, -2.64]}, "with_spin_orbit": {"sizes_of_spin_moments_μB": {"Co": 2.63}}, "without_it_on_the_same_k_points": {"sizes_of_spin_moments_μB": {"Co": 2.64}}, "list_of_orders": [{"order": "the ground state's order (spins opposed in none of the Co–Co pairs at 4.83 Å and half at 5.10 Å)", "energy_meV_per_magnetic_atom": -0.5}, {"order": "spins opposed in half of the Co–Co pairs at 4.83 Å and half at 5.10 Å", "energy_meV_per_magnetic_atom": -0.5}, {"order": "spins opposed in all of the Co–Co pairs at 4.83 Å and half at 5.10 Å", "energy_meV_per_magnetic_atom": -0.4}, {"order": "spins opposed in half of the Co–Co pairs at 4.83 Å and all at 5.10 Å", "energy_meV_per_magnetic_atom": -0.1}, {"order": "parallel spins", "energy_meV_per_magnetic_atom": 0}]}, "structure": {"cell": {"a": 5.103, "b": 8.205, "c": 5.103, "beta": 102.79}, "sites": [["Co", "2a", 0, 0, 0], ["Hf", "2d", 0, 0.5, 0.5], ["F", "4i", 0.254, 0, 0.7545], ["F", "8j", 0.2464, 0.3435, 0.7401]], "relaxed_in": "r²SCAN+U+rVV10 (U = 2.3 eV on Co)", "starting_structure": "a calculated one from the Alexandria database"}, "ground_state": {"method": "r²SCAN+U+rVV10", "program": "dft", "energy_above_hull_meV_per_atom": 100}, "notes_on_the_results": {"notes": ["By their coarse meshes of k-points, the list's energies can be several meV off.", "The lowest orders that were compared lie within 1 meV per magnetic atom of each other, so in this method the crystal would order only below about 10 K, if at all, unless other pairs of spins couple more strongly.", "Another structure of this formula, one built by analogy with a form of CoZrF₆, in space group R-3, lies 64 meV per atom below the crystal.", "Spins are parallel out to 4.83 Å, and opposed in half of the Co–Co pairs at 5.10 Å and in all at 6.37 Å. The spins form alternating (001) layers, 5.0 Å apart.", "This is the lowest state found from 11 collinear starts. The list's distances and energies, per Co, are from rougher runs with fewer k-points, on the structure relaxed from parallel spins. With the full k-points, and relaxed only where that promised a gain, this state lies 0.5 meV per Co below parallel spins. Relaxing this order promised next to no gain, so its structure is the one to which the parallel start relaxed. The list leaves out further states, from 0.0 up.", "The electrons with a U may settle in several states, and this is the lowest that a search found in this cell."]}}